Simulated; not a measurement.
{"molecule": "SnBrI", "what": "The cross section and rate for the ionisation of bromoiodotin by electrons, with its polarisability, in the gas", "formula": "BrISn", "about": "Each species is calculated as one molecule in vacuum, in its lowest form found. Molecules are chosen to fill series, and some have never been made.", "series": ["The ions of MBrI, in the gas", "The ions of SnIX, in the gas", "The ions of SnBrX, in the gas", "The ions of SnBrₙI, in the gas", "The ions of SnBr₂₋ₙIₙ, in the gas", "The ions of SnBrIₙ, in the gas"], "method": {"structure": "The lowest form found of the neutral, a singlet, from starts that the learned potential OrbMol-v2 proposed. It was relaxed in ωB97X-D3(BJ), in PySCF.", "cross_section": "The binary-encounter-Bethe (BEB) model of Kim and Rudd (Phys. Rev. A 50, 3954), a formula with no fitted constant, on the binding and kinetic energies of Hartree–Fock orbitals from PySCF 2.15.1. Those are in def2-TZVP. The level with the largest share (90%) of the orbital that ωB97X-D3(BJ)'s ion lacks is moved to ωB97M-V's vertical ionisation energy, as is any that lies above that, and the others keep Hartree–Fock's energies, which are often too deep. The rates depend strongly on those levels, so they're rougher than the peak. It's the total over all the ions that a collision gives, but leaves out excitation followed by autoionisation. Orbitals of like energies are listed together. Atoms beyond Ne have that basis uncontracted, and SBKJC core potentials, after Huo and Kim (Chem. Phys. Lett. 319, 576). Ionisation from those cores is left out.", "on_G₀W₀'s_levels": "The same sum, on ωB97X-D3(BJ)'s orbitals in that basis, with their binding energies from PySCF's G₀W₀ (density-fitted, by analytic continuation), and with no level moved. Each estimates a band of the photoelectron spectrum, without spin–orbit coupling, though beyond about 20 eV a real band often breaks up into satellites. Levels that DFT puts deeper than 40 eV only keep DFT's energies, and are marked so. A level's make-up is Löwdin's, in the free atoms' orbitals.", "dipole_and_polarisability": "ωB97M-V without its VV10 term, in PySCF, with all electrons in x2c-TZVPPall and diffuse functions. The polarisability is the electronic part alone, from the dipole in small static fields."}, "checks_against_measurements": ["On 13 measured peak cross sections of main-group molecules (etchants, CO2 and halides of Si, Ga, Ge and Sn), BEB on Hartree–Fock's levels is off by a mean of 1.54 Å² (20.6%), and it misses the limits that were set beforehand (20% in values, 50% in their differences, and 85% of those with the right sign). Its mean signed error is -9.8%, and its largest is 3.71 Å². Its differences between related molecules are 38% off, and 10 of the 11 that are clearly not zero have the right sign. On those 13, BEB on G₀W₀'s levels is off by 22.7%, and misses the limits too. On 7 more (alcohols, oxides of nitrogen and C2H2), which are too few to judge, the two are off by 12.5% and 20.6%, or 16.1% and 19.5% with a rough value for SiMe4.", "The rates, and the cross sections away from the peak, aren't checked.", "On 240 measured photoelectron bands up to 20 eV, of 50 small closed-shell molecules with no metal (matched in order), G₀W₀ is off by a mean of 0.24 eV (1.6%) and at most 1.0 eV, which passes the limit of 3% that was set beforehand. On 58 measured first bands of closed shells, many with heavy atoms, G₀W₀ is off by a mean of 0.15 eV (1.3%) and at most 0.5 eV, which passes the limit of 3% that was set beforehand. Radicals' aren't checked.", "On 16 measured polarisabilities (of hydrides, halides, three metallocenes and OsO4), ωB97M-V is off by a mean of 0.31 Å³ (3.6%), which passes the limit of 6% that was set beforehand, as do its trends. It had no case like this one, so this counts as unchecked."], "vertical_ionisation_energy_eV": {"ωB97M-V": 9.21, "PBE0-D3(BJ)": 9.09, "r²SCAN-D4": 9.04, "B2GP-PLYP-D3(BJ)": 9.17, "CCSD(T)": 9.21}, "Hartree–Fock_orbitals_[binding_eV,kinetic_eV,electrons]": [[9.4, 13.3, 2, "moved to the ionisation energy"], [10.1, 14.6, 2], [10.4, 12.9, 2], [11.6, 15.3, 4], [12.2, 14.8, 2], [16.4, 10.3, 2], [24.3, 9.8, 2], [27.7, 12.6, 2]], "BEB_cross_section_Å²": {"10 eV": 0.201, "12 eV": 1.47, "15 eV": 4.25, "20 eV": 7.86, "30 eV": 11.7, "50 eV": 13.6, "70 eV": 13.3, "100 eV": 12.1, "200 eV": 8.68, "500 eV": 4.72, "1000 eV": 2.77}, "its_peak": {"eV": 54, "Å²": 13.6}, "BEB_rate_coefficient_for_Maxwellian_electrons_m³_per_s": {"kT = 2 eV": {"value": 7.3e-16, "with_the_methods'_highest_and_lowest_ionisation_energies": [7.3e-16, 7.7e-16]}, "kT = 3 eV": {"value": 5.3e-15, "with_the_methods'_highest_and_lowest_ionisation_energies": [5.3e-15, 5.4e-15]}, "kT = 5 eV": {"value": 2.9e-14, "with_the_methods'_highest_and_lowest_ionisation_energies": [2.9e-14, 3e-14]}, "kT = 10 eV": {"value": 1.2e-13, "with_the_methods'_highest_and_lowest_ionisation_energies": [1.2e-13, 1.3e-13]}}, "on_G₀W₀'s_levels": {"G₀W₀_levels_[binding_eV,kinetic_eV,electrons,make-up]": [[9.3, 14.0, 2, "39% I 5p, 21% Br 4p"], [9.7, 15.3, 2, "68% I 5p, 29% Br 4p"], [10.0, 13.5, 2, "82% I 5p"], [11.0, 14.9, 4, "70% Br 4p"], [11.7, 14.8, 2, "46% Br 4p, 34% I 5p"], [15.3, 10.2, 2, "56% Sn 5s"], [21.0, 10.0, 2, "85% I 5s"], [23.7, 12.8, 2, "87% Br 4s"]], "BEB_cross_section_Å²": {"10 eV": 0.217, "12 eV": 1.87, "15 eV": 4.86, "20 eV": 8.7, "30 eV": 12.8, "50 eV": 14.8, "70 eV": 14.3, "100 eV": 13.0, "200 eV": 9.26, "500 eV": 5.01, "1000 eV": 2.93}, "its_peak": {"eV": 52, "Å²": 14.8}, "BEB_rate_coefficient_for_Maxwellian_electrons_m³_per_s": {"kT = 2 eV": 8.6e-16, "kT = 3 eV": 6.1e-15, "kT = 5 eV": 3.3e-14, "kT = 10 eV": 1.4e-13}, "agreement": "Its first level, at 9.33 eV, is within 1% of ωB97M-V's vertical ionisation energy without its spin–orbit shift. Its peak is 8% above that on Hartree–Fock's levels, and its rate at kT = 3 eV is 15% above theirs."}, "in_ωB97M-V": {"dipole_moment_D": 2.67, "mean_polarisability_Å³": 15.2}, "atoms_in_ωB97X-D3(BJ)_Å": "Sn 0.000 0.000 0.000; Br 0.118 -2.443 0.483; I 2.260 0.746 1.205", "run_times": ["ωB97X-D3(BJ) relaxations of a neutral species, with its vibrations, and its single points in four functionals and with spin–orbit coupling, and its ions at that structure, its Hartree–Fock orbitals and its dipole in small fields, in PySCF (3 atoms): 370 s on 4 vCPUs (Intel Xeon).", "ωB97X-D3(BJ) single points of a neutral and its cation, with the neutral's Hartree–Fock orbitals and G0W0 levels, in PySCF (3 atoms): 64 s on 4 vCPUs (Intel Xeon)."]}